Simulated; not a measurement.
{"fragment": "CH3NC(CH3)N", "formula": "C3H6N2", "face": "Cu(111)", "about": "Part of a network of reactions for the thermal atomic layer deposition of Cu on itself. The slab was cut from the crystal at rev-vdW-DF2's lattice (a = 3.608 Å), and is 6.2 Å thick, with its lowest 50% of atoms held. In rev-vdW-DF2's tests of this slab with Cl, CO and an adatom, a finer k-mesh than the energies' moved an energy of adsorption by up to 0.02 eV (1.4%), a wider cell (where the site was the same) by 0.03 eV (2.2%), and more held layers by 0.04 eV (3.0%), where the percentages are of those energies' mean size.", "method": "Plane-wave PAW DFT. rev-vdW-DF2 made the structures and vibrations, from starts that learned potentials proposed, and r²SCAN+rVV10, optB88-vdW and RPBE are single points on those structures. optB88-vdW is close kin to rev-vdW-DF2, so their agreement shows little, and RPBE has no dispersion, so it binds large fragments too weakly. A star marks what is adsorbed. Each fragment is alone in its cell on a clean face, where a film that grows is crowded and rough. Energies are electronic, with no zero-point energy unless they say so. The slab is Cu64, with its lowest 32 atoms held, in a cell of 0.90 nm² by 22.5 Å, with a dipole correction. Its k-mesh is 2×2 shifted for structures and 4×4 shifted for energies, which are extrapolated from a Gaussian smearing of 0.2 eV. Each energy had a search for lower electronic states. rev-vdW-DF2's also tested for a magnet, and the other methods have spin only where it found one. Free molecules and solids were relaxed in rev-vdW-DF2 too, in cells and meshes of their own, and each method has one cutoff for them and the slab. Atoms count as bonded within 1.22 times the sum of their covalent radii plus 0.1 Å, and hollows of different stacking aren't told apart. Wavenumbers are with the slab held still, so by the reduced mass the stretch of a bond to one of its atoms is too low, by up to about half where that atom is much the lighter.", "search": "The learned potential PET-MAD relaxed 112 starts, which were made by docking it at random sites. It then tried 96 changes to the lowest. Another learned potential relaxed 144 more starts. DFT relaxed 4 of the proposed structures.", "known_errors": ["Against 9 binding energies of H, O and small molecules on Ru, Rh and Ir, derived from measurements, the mean absolute error was 0.33 eV (29% of the mean size) in rev-vdW-DF2, 0.49 (43%) in r²SCAN+rVV10, 0.33 (29%) in optB88-vdW and 0.29 (25%) in RPBE. In rev-vdW-DF2, all of them were too strong. RPBE's error is mostly that of NH₃ and two alkanes, which it binds too weakly or not at all. In rev-vdW-DF2, 7 differences between them of over 0.2 eV (0.61 on average) were 25% off, and 100% had the right sign. So rev-vdW-DF2 missed our pass mark (0.2 eV and 25%, with differences under 50% off and 85% right in sign). Trends between faces are barely tested. No measured case had a halogen, a precursor or a large ligand, or was on Mo or a compound.", "A random 75 early fragments were searched again, about three times as hard and from another seed. In rev-vdW-DF2 that found a state over 0.1 eV lower (3% of a mean formation energy) in 6 of them, by at most 0.8 eV. The larger ones among them had had about 50 to 65 starts on PET-MAD, where later ones have 112."], "first_starts_that_became_something_else_on_PET-MAD": {"cyclo[C(CH3)N(CH3)N]*": 1}, "formation_energy_eV": {"reaction": "3 CH4(g) + 2 NH3(g) → CH3NC(CH3)N* + 6 H2(g)", "rev-vdW-DF2": 3.57, "r²SCAN+rVV10": 3.77, "optB88-vdW": 3.44, "RPBE": 5.22, "range": "1.78 eV, 44% of their mean size (0.33 eV without RPBE)", "signs": "agree"}, "in_rev-vdW-DF2": {"bonded": "N to 1 Cu; N to 3 Cu", "bonds_to_the_slab_Å": {"N5–Cu(s)": [2.01], "N11–Cu(s)": [1.95, 1.95, 1.97]}, "own_bonds_Å": {"C1–N5": 1.46, "N5–C6": 1.33, "C6–C7": 1.5, "C6–N11": 1.35}, "bader_charge_e": -0.82, "bader_charges_e": {"C1": 0.34, "N5": -1.1, "C6": 1.0, "C7": 0.02, "N11": -1.18}, "work_function_eV": {"clean": 5.02, "with_it": 4.06}, "d_band_centre_of_the_bonded_atoms_when_clean_eV": -2.44, "largest_move_of_a_slab_atom_Å": 0.22, "wavenumbers_cm-1": "21 70 91 120 126 211 234 263 327 339 542 552 617 842 984 1000 1068 1094 1114 1307 1336 1371 1412 1422 1423 1444 1449 2894 2943 2945 2995 3012 3061", "poses_and_their_eV_above_it_on_the_structures_mesh": [["N to 1 Cu; N to 3 Cu", 0.0], ["N to 1 Cu; N to 3 Cu", 0.11]], "structure_Å": "C1 0.00 0.00 3.25; H2 0.08 1.04 2.90; H3 -0.97 -0.11 3.77; H4 0.81 -0.18 3.98; N5 0.10 -0.89 2.10; C6 0.08 -2.21 2.28; C7 -0.05 -2.82 3.65; H8 0.78 -2.50 4.30; H9 -0.06 -3.91 3.58; H10 -0.98 -2.48 4.14; N11 0.17 -3.03 1.21; Cu(s) 0.15 -0.23 0.21; Cu(s) -1.22 -2.45 -0.05; Cu(s) 0.14 -4.70 0.22; Cu(s) 1.52 -2.43 -0.06"}, "run_times": ["a search for a fragment's poses with the learned potential PET-MAD (75 atoms): 980 s on 16 vCPUs (Intel Xeon).", "relaxations with a learned potential, and not DFT (75 atoms): 26 s on one shared H100.", "rev-vdW-DF2 relaxation of a slab, 5 runs (64 to 75 atoms): 33 to 720 s each on 16 vCPUs (AMD EPYC, Intel Xeon).", "rev-vdW-DF2 single point on a slab, with a search for lower electronic states, 3 runs (64 to 75 atoms): 61 to 1,156 s each on 16 vCPUs (AMD EPYC, Intel Xeon).", "r²SCAN+rVV10 single point on a slab, with a search for lower electronic states, 2 runs (64 to 75 atoms): 156 to 687 s each on 16 vCPUs (AMD EPYC, Intel Xeon).", "optB88-vdW single point on a slab, with a search for lower electronic states, 2 runs (64 to 75 atoms): 51 to 75 s each on 16 vCPUs (AMD EPYC, Intel Xeon).", "RPBE single point on a slab, with a search for lower electronic states, 2 runs (64 to 75 atoms): 42 to 89 s each on 16 vCPUs (AMD EPYC).", "rev-vdW-DF2 force constants of an adsorbate by finite differences in the DFT code, 2 runs (75 atoms): 861 to 1,389 s each on 16 vCPUs (Intel Xeon)."]}